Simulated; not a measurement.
{"formula": "InTi3S6", "space_group": "R-3", "property": "electric field gradients and quadrupole couplings", "method": {"name": "r²SCAN", "program": "dft", "known_error": "In our tests on 74 crystals, 83 quadrupole couplings of various elements lay typically 10% from the measured ones, and within 25% four times in five, though small ones can be far off."}, "notes": ["The gradients are for atoms at rest. Vzz is the tensor's principal value of largest size. A coupling is the size of eQVzz/h, for the isotope's tabulated quadrupole moment Q (Stone, IAEA, INDC(NDS)-0833, 2021). A site's number counts its element's sites in the structure's order.", "Spin–orbit coupling is left out, which can move the gradients at and beside In. In our tests it moved some heavy elements' by next to nothing, and Bi's in Bi₂Se₃ by over half."], "caution": "Some of these results are doubtful; see the notes after them.", "values": {"sites": {"In": {"Vzz_1e21_V_per_m2": -4.89, "asymmetry": 0.0, "Vzz_axis": "along c", "isotope": "115In", "quadrupole_coupling_size_MHz": 91.4, "highest_NQR_line_MHz": 15.2}, "Ti1": {"Vzz_1e21_V_per_m2": -2.04, "asymmetry": 0.0, "isotope": "49Ti", "quadrupole_coupling_size_MHz": 12.2, "highest_NQR_line_MHz": 2.61}, "Ti2": {"Vzz_1e21_V_per_m2": -2.19, "asymmetry": 0.0, "isotope": "49Ti", "quadrupole_coupling_size_MHz": 13.1, "highest_NQR_line_MHz": 2.8}, "S": {"Vzz_1e21_V_per_m2": 1.12, "asymmetry": 0.17, "isotope": "33S", "quadrupole_coupling_size_MHz": 1.87, "highest_NQR_line_MHz": 0.941}}}, "structure": {"cell": {"a": 5.931, "c": 22.889}, "sites": [["In", "3a", 0, 0, 0], ["Ti", "3b", 0, 0, 0.5], ["Ti", "6c", 0, 0, 0.1689], ["S", "18f", 0.001, 0.3359, 0.7711]], "relaxed_in": "r²SCAN", "starting_structure": "a calculated one from the Open Quantum Materials Database"}, "ground_state": {"method": "r²SCAN", "program": "dft", "energy_above_hull_meV_per_atom": 38, "magnetic_order": "none"}, "notes_on_the_results": {"notes": ["By Löwdin's projections, In's p orbital along the axis of Vzz holds 0.37 electrons, and the two across it 0.25 each on average. These counts move charge from anions to cations, so they compare only between sites with like neighbours, and to about 0.03 electron. In our tests an imbalance of under 0.2 electron followed the gradient poorly.", "At Ti1, Ti2 and S, a coarser mesh of k-points may change the gradient by up to a quarter, or by 0.04 × 10²¹ V/m² where it is small."]}, "run_times": {"this_property": ["r²SCAN single point with electric field gradients, 2 runs (10 atoms): 17 s (1,024 k-points) and 20 s (1,960 k-points) on 16 vCPUs (AMD EPYC).", "r²SCAN single point (10 atoms, 500 k-points): 15 s on 16 vCPUs (AMD EPYC).", "Together these used 14 vCPU-minutes."]}}